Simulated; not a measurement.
{"material": "amorphous Hf₀.₉Sc₀.₁O₁.₉₅ on Si", "family": "amorphous oxides melted in DFT on cubic channels", "design": {"channel": "Si", "host": "Hf", "guest": "Sc", "share": 0.1, "nitrogen": 0}, "what": "one periodic stack of amorphous Hf₀.₉Sc₀.₁O₁.₉₅ and Si(001), with two interfaces", "formula": "Hf34Sc4O90Si88", "method": "A stack is periodic, with two abrupt interfaces on Si(001), and has no native oxide, interlayer, hydrogen or fixed charge. The insulator has just enough extra anions to take the electrons of the faces' cut bonds. The insulator was first melted and quenched between the faces by the learned potential PET-MAD. It was melted again by Langevin dynamics in r²SCAN (420 eV, Γ point, steps of 3 fs, every mass set to 25 u), for 3.6 ps at 4500 K, and cooled over 8.1 ps. The channel was held as the potential had left it, and its outer three planes were freed below 1100 K. Then r²SCAN relaxed it for up to about eight steps at one k-point, with the channel's inner planes held, and lined up the two sides by the potentials at their atoms. The insulator's edges are medians over 6 cells of the glass alone, which PET-MAD quenched and r²SCAN relaxed. They are from PBE0 with 1/ε∞ of exact exchange, in one snapshot of PET-MAD's zero-point and 300 K vibrations. The channel's edges are HSE06's at r²SCAN's lattice, with the valence edge raised as spin–orbit coupling raises r²SCAN's. The code is our DFT code, but for the channel's lattice and spin–orbit shift and the glass's ε∞, which are VASP's.", "check_against_measurements": {"summary": "This method failed its check, on eight pairs whose measured values were already known, all by internal photoemission in one group. The insulator's conduction edge over the channel's valence edge was 0.46 eV off about its mean miss (root mean square), where 0.35 was asked. The same stacks gave about 0.6 without the DFT melt, and one value for every pair would give 0.22. The edge lay 0.4 eV too low on silicon, on average, with ZrO₂'s 0.9 eV too low, and 0.4 eV too high on Ge and GaAs. Barriers for holes weren't scored. The channel's gap, which the barrier for electrons subtracts, is unchecked, as are the density, the permittivity and the bonds.", "properties": {}}, "caveats": ["The channel's faces keep much of the shape that the potential gave them. In trials, about three quarters of silicon's bonds to the insulator outlasted the DFT melt, and a third of Ge's and GaAs's. A silica-rich glass may melt only in part, as half or more of a silica layer's bonds outlasted it too.", "A stack has a gap if r²SCAN gives it over 0.3 eV at its one k-point. The others are averaged in, and the mean is unsound if they are the majority.", "By our own rule, a cell is partly crystallised if its cations' strongest Bragg peak is over half a perfect crystal's. Glassy ones have 0.15 to 0.4 of it, and some lie between.", "The hybrid's gaps of these glasses can miss those of real films by about 2 eV either way. Silica's is 9.9 eV against a measured 8.9 (Afanas'ev and Stesmans, 2000)."], "against_photoemission": "This very pair wasn't compared. In the check's HfO₂ on Si, the insulator's conduction edge over the channel's valence edge is 0.22 eV below the median of 3 series of measurements (whose values span 0.1 eV), and the barrier for holes is 0.84 eV above the median of 6 series of measurements (whose values span 0.6 eV). In the check's Hf₀.₉Si₀.₁O₂ on Si, without the DFT melt, the insulator's conduction edge over the channel's valence edge is 0.25 eV below one group's measured value, and the barrier for holes is 0.63 eV above one group's measured value. This design may miss by another amount.", "this_stack": {"electron_barrier_ev": 1.57, "hole_barrier_ev": 3.372, "r2scan_gap_at_one_k_point_ev": 1.194}, "mean_of_all_stacks": {"electron_barrier_ev": 1.603, "hole_barrier_ev": 3.341, "percent_with_a_gap": 100.0}, "partly_crystallised": false, "strongest_bragg_peak_of_the_cations": 0.183, "mean_atom_of_the_channel_faces": {"bonds_to_insulator_anions": 2.0, "bonds_to_insulator_cations": 0.0, "bonds_along_the_face": 0.0, "share_with_under_four_bonds": 0.0}, "largest_force_left_ev_angstrom": 0.091, "without_the_dft_melt": {"electron_barrier_ev": 1.467, "hole_barrier_ev": 3.476}, "share_of_face_bonds_that_outlasted_the_dft_melt": 0.72, "share_of_insulator_bonds_that_outlasted_it": 0.21, "oxygen_oxygen_bonds": 0, "structure_from_learned_potential": {"lattice_angstrom": [[10.88, 0.0, 0.0], [0.0, 10.88, 0.0], [0.0, 0.0, 29.949]], "sites_fractional": [["Si", 0.9905, 0.9736, 0.4589], ["Si", 0.2681, 0.2843, 0.4551], ["Si", 0.9833, 0.4788, 0.4568], ["Si", 0.2728, 0.7773, 0.4579], ["Si", 0.4814, 0.9849, 0.4587], ["Si", 0.7815, 0.2617, 0.4577], ["Si", 0.4856, 0.4804, 0.462], ["Si", 0.7777, 0.7811, 0.4474], ["Si", 0.1273, 0.3829, 0.4078], ["Si", 0.3724, 0.1279, 0.4133], ["Si", 0.1305, 0.8751, 0.4101], ["Si", 0.3807, 0.6271, 0.4145], ["Si", 0.6294, 0.3725, 0.415], ["Si", 0.8864, 0.1218, 0.4116], ["Si", 0.6266, 0.8884, 0.4086], ["Si", 0.884, 0.627, 0.4093], ["Si", 0.0042, 0.2504, 0.3641], ["Si", 0.2509, 0.0045, 0.3648], ["Si", 0.0064, 0.751, 0.3635], ["Si", 0.255, 0.5078, 0.3645], ["Si", 0.5017, 0.2506, 0.3666], ["Si", 0.7543, 0.0078, 0.3636], ["Si", 0.503, 0.7515, 0.3656], ["Si", 0.7501, 0.5005, 0.3659], ["Si", 0.125, 0.125, 0.3179], ["Si", 0.375, 0.375, 0.3179], ["Si", 0.125, 0.625, 0.3179], ["Si", 0.375, 0.875, 0.3179], ["Si", 0.625, 0.125, 0.3179], ["Si", 0.875, 0.375, 0.3179], ["Si", 0.625, 0.625, 0.3179], ["Si", 0.875, 0.875, 0.3179], ["Si", 0.0, 0.0, 0.2725], ["Si", 0.25, 0.25, 0.2725], ["Si", 0.0, 0.5, 0.2725], ["Si", 0.25, 0.75, 0.2725], ["Si", 0.5, 0.0, 0.2725], ["Si", 0.75, 0.25, 0.2725], ["Si", 0.5, 0.5, 0.2725], ["Si", 0.75, 0.75, 0.2725], ["Si", 0.125, 0.375, 0.227], ["Si", 0.375, 0.125, 0.227], ["Si", 0.125, 0.875, 0.227], ["Si", 0.375, 0.625, 0.227], ["Si", 0.625, 0.375, 0.227], ["Si", 0.875, 0.125, 0.227], ["Si", 0.625, 0.875, 0.227], ["Si", 0.875, 0.625, 0.227], ["Si", 0.0, 0.25, 0.1816], ["Si", 0.25, 0.0, 0.1816], ["Si", 0.0, 0.75, 0.1816], ["Si", 0.25, 0.5, 0.1816], ["Si", 0.5, 0.25, 0.1816], ["Si", 0.75, 0.0, 0.1816], ["Si", 0.5, 0.75, 0.1816], ["Si", 0.75, 0.5, 0.1816], ["Si", 0.125, 0.125, 0.1362], ["Si", 0.375, 0.375, 0.1362], ["Si", 0.125, 0.625, 0.1362], ["Si", 0.375, 0.875, 0.1362], ["Si", 0.625, 0.125, 0.1362], ["Si", 0.875, 0.375, 0.1362], ["Si", 0.625, 0.625, 0.1362], ["Si", 0.875, 0.875, 0.1362], ["Si", 0.0021, 0.9947, 0.0895], ["Si", 0.2538, 0.2454, 0.0934], ["Si", 0.9964, 0.5005, 0.0892], ["Si", 0.2505, 0.7504, 0.0913], ["Si", 0.5025, 0.9972, 0.0888], ["Si", 0.7524, 0.2463, 0.0887], ["Si", 0.5107, 0.4896, 0.0942], ["Si", 0.7527, 0.746, 0.0884], ["Si", 0.123, 0.3634, 0.0504], ["Si", 0.3766, 0.128, 0.0455], ["Si", 0.1345, 0.8746, 0.0423], ["Si", 0.3785, 0.6114, 0.0554], ["Si", 0.6264, 0.3719, 0.0433], ["Si", 0.8692, 0.1114, 0.0432], ["Si", 0.6222, 0.8658, 0.0423], ["Si", 0.8762, 0.6212, 0.0382], ["Si", 0.0166, 0.2251, 0.0047], ["Si", 0.2332, 0.0322, 0.9988], ["Si", 0.9965, 0.7664, 0.9956], ["Si", 0.27, 0.4727, 0.0116], ["Si", 0.4767, 0.2713, 0.9987], ["Si", 0.7706, 0.9604, 0.995], ["Si", 0.4954, 0.7193, 0.0049], ["Si", 0.7135, 0.5209, 0.995], ["O", 0.1574, 0.1112, 0.6376], ["O", 0.687, 0.5612, 0.8425], ["O", 0.527, 0.2191, 0.9516], ["O", 0.3818, 0.3745, 0.4707], ["O", 0.3899, 0.1614, 0.8558], ["O", 0.8761, 0.1106, 0.7745], ["Hf", 0.3497, 0.9853, 0.889], ["O", 0.024, 0.3104, 0.8678], ["O", 0.8789, 0.276, 0.7141], ["Hf", 0.526, 0.0343, 0.8043], ["Hf", 0.3484, 0.443, 0.8747], ["O", 0.8041, 0.5293, 0.5575], ["Hf", 0.0394, 0.2116, 0.7438], ["O", 0.7664, 0.3154, 0.6062], ["O", 0.4103, 0.5498, 0.8157], ["O", 0.8786, 0.8753, 0.4702], ["Hf", 0.8197, 0.1731, 0.5679], ["O", 0.7549, 0.7148, 0.9132], ["O", 0.1587, 0.8875, 0.5974], ["O", 0.4235, 0.1558, 0.6491], ["Hf", 0.7274, 0.2111, 0.7517], ["O", 0.3835, 0.929, 0.8219], ["O", 0.2027, 0.5565, 0.9748], ["Hf", 0.6131, 0.5837, 0.8997], ["O", 0.0065, 0.2267, 0.5644], ["O", 0.4701, 0.9418, 0.6069], ["O", 0.2007, 0.3128, 0.7169], ["O", 0.8171, 0.8243, 0.7552], ["O", 0.2378, 0.371, 0.8221], ["Hf", 0.2679, 0.2599, 0.6543], ["O", 0.0495, 0.7359, 0.9431], ["O", 0.0993, 0.6291, 0.6122], ["O", 0.7376, 0.4709, 0.9432], ["O", 0.0404, 0.5009, 0.5063], ["O", 0.1868, 0.0316, 0.8638], ["Hf", 0.529, 0.7794, 0.6188], ["O", 0.7322, 0.3828, 0.7715], ["O", 0.5071, 0.71, 0.6828], ["O", 0.5926, 0.5682, 0.6047], ["O", 0.6189, 0.1739, 0.6977], ["O", 0.5244, 0.0407, 0.5065], ["Hf", 0.2617, 0.6776, 0.9301], ["O", 0.0535, 0.0134, 0.5058], ["Hf", 0.4714, 0.0917, 0.5667], ["Hf", 0.0659, 0.4813, 0.834], ["O", 0.2654, 0.3149, 0.9085], ["O", 0.2909, 0.0951, 0.5582], ["O", 0.3343, 0.9095, 0.6864], ["Hf", 0.1437, 0.9399, 0.6661], ["O", 0.5243, 0.5217, 0.5144], ["Sc", 0.5122, 0.512, 0.6887], ["O", 0.4774, 0.4155, 0.746], ["Hf", 0.6664, 0.6259, 0.5407], ["O", 0.4923, 0.2849, 0.5754], ["Hf", 0.3426, 0.7438, 0.7193], ["Hf", 0.9997, 0.667, 0.6643], ["O", 0.2614, 0.7847, 0.7785], ["Hf", 0.8762, 0.3519, 0.9089], ["O", 0.6147, 0.192, 0.8073], ["Hf", 0.2973, 0.4397, 0.759], ["O", 0.7181, 0.9797, 0.9453], ["O", 0.9211, 0.4875, 0.6657], ["Hf", 0.9286, 0.7052, 0.8905], ["O", 0.6778, 0.7909, 0.5775], ["Hf", 0.1236, 0.3783, 0.5461], ["O", 0.9499, 0.2969, 0.9641], ["Sc", 0.2124, 0.9973, 0.7887], ["O", 0.8763, 0.3759, 0.4658], ["Hf", 0.8113, 0.8697, 0.621], ["Hf", 0.6557, 0.782, 0.7286], ["Hf", 0.8696, 0.9395, 0.8006], ["O", 0.9622, 0.6255, 0.7313], ["Hf", 0.1879, 0.2154, 0.8611], ["O", 0.6906, 0.5964, 0.7362], ["O", 0.6719, 0.8708, 0.6653], ["O", 0.3842, 0.8738, 0.4703], ["O", 0.2994, 0.9993, 0.9522], ["O", 0.5438, 0.018, 0.8832], ["O", 0.8333, 0.6855, 0.6338], ["O", 0.0508, 0.898, 0.7928], ["O", 0.2097, 0.7429, 0.5051], ["O", 0.7486, 0.2391, 0.8893], ["O", 0.1198, 0.127, 0.9863], ["O", 0.1352, 0.1657, 0.7968], ["Hf", 0.5688, 0.2172, 0.8869], ["O", 0.4972, 0.7437, 0.7676], ["O", 0.39, 0.0827, 0.753], ["O", 0.5502, 0.7604, 0.8712], ["O", 0.4294, 0.3931, 0.6476], ["O", 0.1132, 0.0473, 0.7221], ["O", 0.5314, 0.398, 0.8802], ["O", 0.2915, 0.8031, 0.8811], ["O", 0.6525, 0.115, 0.5986], ["O", 0.3756, 0.3814, 0.9905], ["O", 0.3909, 0.7627, 0.9696], ["O", 0.7031, 0.7103, 0.486], ["Sc", 0.4213, 0.4611, 0.5783], ["O", 0.6679, 0.4192, 0.6721], ["Hf", 0.0787, 0.7227, 0.7703], ["O", 0.1931, 0.2677, 0.502], ["Hf", 0.1188, 0.0566, 0.5663], ["O", 0.5946, 0.9632, 0.7444], ["O", 0.2613, 0.516, 0.5508], ["O", 0.8921, 0.0091, 0.5876], ["O", 0.6902, 0.9491, 0.8234], ["O", 0.8879, 0.8672, 0.9874], ["Hf", 0.2175, 0.6972, 0.5689], ["Hf", 0.7774, 0.4972, 0.6226], ["Hf", 0.593, 0.2676, 0.6363], ["O", 0.8748, 0.8738, 0.8661], ["O", 0.9686, 0.8621, 0.6599], ["O", 0.759, 0.2007, 0.5069], ["O", 0.3837, 0.6878, 0.5947], ["O", 0.418, 0.5881, 0.9098], ["O", 0.3235, 0.5659, 0.7097], ["O", 0.5998, 0.622, 0.9807], ["Hf", 0.4752, 0.0377, 0.6985], ["O", 0.9915, 0.3944, 0.7762], ["O", 0.2061, 0.3522, 0.6061], ["Sc", 0.6009, 0.5077, 0.7889], ["O", 0.1497, 0.7609, 0.7017], ["Hf", 0.8626, 0.4634, 0.7313], ["Hf", 0.6876, 0.887, 0.888], ["Hf", 0.4011, 0.7355, 0.8292], ["O", 0.934, 0.5195, 0.8868], ["O", 0.9961, 0.6662, 0.8279], ["O", 0.1957, 0.5626, 0.8785], ["O", 0.1697, 0.5636, 0.7819]]}, "structure_after_r2scan_melt": {"lattice_angstrom": [[10.88, 0.0, 0.0], [0.0, 10.88, 0.0], [0.0, 0.0, 29.949]], "sites_fractional": [["Si", 0.9836, 0.9749, 0.4465], ["Si", 0.2693, 0.2832, 0.462], ["Si", 0.9847, 0.4726, 0.4587], ["Si", 0.2681, 0.7689, 0.4473], ["Si", 0.4759, 0.9749, 0.4533], ["Si", 0.7737, 0.268, 0.4522], ["Si", 0.4832, 0.4892, 0.4593], ["Si", 0.7774, 0.774, 0.4508], ["Si", 0.1276, 0.3766, 0.4111], ["Si", 0.368, 0.1301, 0.4142], ["Si", 0.1256, 0.8704, 0.4026], ["Si", 0.3791, 0.6219, 0.4077], ["Si", 0.6237, 0.3809, 0.4122], ["Si", 0.8767, 0.1259, 0.4074], ["Si", 0.6247, 0.8748, 0.4083], ["Si", 0.8826, 0.6211, 0.411], ["Si", 0.0051, 0.252, 0.3642], ["Si", 0.2522, 0.0052, 0.3638], ["Si", 0.9985, 0.7458, 0.3608], ["Si", 0.2488, 0.5019, 0.3641], ["Si", 0.4989, 0.2496, 0.3656], ["Si", 0.7481, 0.001, 0.3634], ["Si", 0.5027, 0.7481, 0.3622], ["Si", 0.7514, 0.4995, 0.3653], ["Si", 0.125, 0.125, 0.3179], ["Si", 0.375, 0.375, 0.3179], ["Si", 0.125, 0.625, 0.3179], ["Si", 0.375, 0.875, 0.3179], ["Si", 0.625, 0.125, 0.3179], ["Si", 0.875, 0.375, 0.3179], ["Si", 0.625, 0.625, 0.3179], ["Si", 0.875, 0.875, 0.3179], ["Si", 0.0, 0.0, 0.2725], ["Si", 0.25, 0.25, 0.2725], ["Si", 0.0, 0.5, 0.2725], ["Si", 0.25, 0.75, 0.2725], ["Si", 0.5, 0.0, 0.2725], ["Si", 0.75, 0.25, 0.2725], ["Si", 0.5, 0.5, 0.2725], ["Si", 0.75, 0.75, 0.2725], ["Si", 0.125, 0.375, 0.227], ["Si", 0.375, 0.125, 0.227], ["Si", 0.125, 0.875, 0.227], ["Si", 0.375, 0.625, 0.227], ["Si", 0.625, 0.375, 0.227], ["Si", 0.875, 0.125, 0.227], ["Si", 0.625, 0.875, 0.227], ["Si", 0.875, 0.625, 0.227], ["Si", 0.0, 0.25, 0.1816], ["Si", 0.25, 0.0, 0.1816], ["Si", 0.0, 0.75, 0.1816], ["Si", 0.25, 0.5, 0.1816], ["Si", 0.5, 0.25, 0.1816], ["Si", 0.75, 0.0, 0.1816], ["Si", 0.5, 0.75, 0.1816], ["Si", 0.75, 0.5, 0.1816], ["Si", 0.125, 0.125, 0.1362], ["Si", 0.375, 0.375, 0.1362], ["Si", 0.125, 0.625, 0.1362], ["Si", 0.375, 0.875, 0.1362], ["Si", 0.625, 0.125, 0.1362], ["Si", 0.875, 0.375, 0.1362], ["Si", 0.625, 0.625, 0.1362], ["Si", 0.875, 0.875, 0.1362], ["Si", 0.9954, 0.0006, 0.0914], ["Si", 0.2493, 0.2497, 0.0933], ["Si", 0.9968, 0.5001, 0.0892], ["Si", 0.2495, 0.7506, 0.0887], ["Si", 0.501, 0.9994, 0.09], ["Si", 0.7511, 0.249, 0.0889], ["Si", 0.4995, 0.5012, 0.0915], ["Si", 0.7477, 0.753, 0.0893], ["Si", 0.1206, 0.3696, 0.0472], ["Si", 0.3716, 0.1252, 0.0478], ["Si", 0.1182, 0.8771, 0.0436], ["Si", 0.3686, 0.6192, 0.0445], ["Si", 0.6262, 0.3795, 0.0456], ["Si", 0.8712, 0.1176, 0.042], ["Si", 0.619, 0.8738, 0.0424], ["Si", 0.8751, 0.6302, 0.0412], ["Si", 0.0161, 0.2306, 0.0022], ["Si", 0.2263, 0.0275, 0.0027], ["Si", 0.9824, 0.775, 0.9937], ["Si", 0.2688, 0.4661, 0.0018], ["Si", 0.4802, 0.2704, 0.0076], ["Si", 0.7644, 0.9736, 0.9956], ["Si", 0.5096, 0.7225, 0.0007], ["Si", 0.7269, 0.5275, 0.9965], ["O", 0.0853, 0.7579, 0.5891], ["O", 0.6317, 0.6243, 0.71], ["O", 0.747, 0.2134, 0.8976], ["O", 0.3764, 0.3868, 0.4729], ["O", 0.4746, 0.5263, 0.8941], ["O", 0.7826, 0.6016, 0.7899], ["Hf", 0.5093, 0.9356, 0.8264], ["O", 0.6597, 0.0212, 0.856], ["O", 0.6354, 0.2633, 0.7627], ["Hf", 0.8037, 0.7748, 0.8123], ["Hf", 0.303, 0.5026, 0.892], ["O", 0.5314, 0.0526, 0.7401], ["Hf", 0.949, 0.9812, 0.7108], ["O", 0.5327, 0.5508, 0.5056], ["O", 0.4438, 0.7869, 0.8515], ["O", 0.8756, 0.8817, 0.4648], ["Hf", 0.8764, 0.106, 0.6027], ["O", 0.906, 0.8631, 0.8621], ["O", 0.0243, 0.9953, 0.5852], ["O", 0.9955, 0.2239, 0.5619], ["Hf", 0.794, 0.2694, 0.7176], ["O", 0.8418, 0.7048, 0.6625], ["O", 0.0375, 0.7418, 0.944], ["Hf", 0.9375, 0.4835, 0.8071], ["O", 0.7116, 0.1981, 0.495], ["O", 0.4187, 0.4311, 0.7198], ["O", 0.8556, 0.9659, 0.6495], ["O", 0.8407, 0.8314, 0.7415], ["O", 0.5319, 0.2021, 0.9637], ["Hf", 0.2588, 0.4187, 0.7661], ["O", 0.9628, 0.2991, 0.9587], ["O", 0.2343, 0.5107, 0.5846], ["O", 0.7705, 0.4794, 0.9472], ["O", 0.1828, 0.2888, 0.6167], ["O", 0.4428, 0.9949, 0.8901], ["Hf", 0.1612, 0.9101, 0.6277], ["O", 0.9866, 0.206, 0.7313], ["O", 0.3932, 0.6261, 0.6658], ["O", 0.4195, 0.3605, 0.6315], ["O", 0.7506, 0.9816, 0.5721], ["O", 0.5916, 0.7462, 0.5894], ["Hf", 0.3479, 0.8329, 0.9054], ["O", 0.0649, 0.0216, 0.4888], ["Hf", 0.7504, 0.8324, 0.6151], ["Hf", 0.0035, 0.2032, 0.8002], ["O", 0.1849, 0.9147, 0.8757], ["O", 0.2535, 0.043, 0.5861], ["O", 0.3279, 0.7849, 0.5872], ["Hf", 0.2875, 0.478, 0.6545], ["O", 0.6624, 0.4761, 0.5888], ["Sc", 0.3485, 0.182, 0.6182], ["O", 0.1518, 0.1307, 0.8355], ["Hf", 0.6617, 0.6221, 0.5478], ["O", 0.8305, 0.6947, 0.5792], ["Hf", 0.601, 0.3278, 0.6138], ["Hf", 0.9793, 0.6417, 0.6243], ["O", 0.2411, 0.6752, 0.8862], ["Hf", 0.8564, 0.3554, 0.9101], ["O", 0.8462, 0.3251, 0.7826], ["Hf", 0.6025, 0.567, 0.8497], ["O", 0.0259, 0.014, 0.7743], ["O", 0.1028, 0.0609, 0.6719], ["Hf", 0.0605, 0.7432, 0.8766], ["O", 0.9832, 0.473, 0.6031], ["Hf", 0.0926, 0.3895, 0.5626], ["O", 0.0936, 0.7747, 0.8089], ["Sc", 0.3629, 0.9662, 0.7213], ["O", 0.8779, 0.3684, 0.4698], ["Hf", 0.6576, 0.9227, 0.7254], ["Hf", 0.1704, 0.9422, 0.8048], ["Hf", 0.7044, 0.2517, 0.8253], ["O", 0.8345, 0.4416, 0.7014], ["Hf", 0.1673, 0.0912, 0.9074], ["O", 0.2692, 0.6039, 0.7509], ["O", 0.6178, 0.8744, 0.6621], ["O", 0.3704, 0.87, 0.4629], ["O", 0.2653, 0.9753, 0.9525], ["O", 0.7143, 0.0148, 0.944], ["O", 0.5285, 0.2216, 0.8523], ["O", 0.7861, 0.0668, 0.7261], ["O", 0.2129, 0.7092, 0.4929], ["O", 0.8532, 0.1236, 0.8277], ["O", 0.1316, 0.1379, 0.9824], ["O", 0.3721, 0.1467, 0.6822], ["Hf", 0.5697, 0.1205, 0.9088], ["O", 0.4711, 0.8146, 0.7298], ["O", 0.3439, 0.252, 0.7695], ["O", 0.9651, 0.3431, 0.8564], ["O", 0.0574, 0.8324, 0.6815], ["O", 0.3222, 0.9034, 0.6603], ["O", 0.507, 0.5684, 0.7954], ["O", 0.2921, 0.2226, 0.9011], ["O", 0.5271, 0.0102, 0.5028], ["O", 0.3826, 0.3721, 0.9904], ["O", 0.4425, 0.7746, 0.9565], ["O", 0.7249, 0.7102, 0.4949], ["Sc", 0.4548, 0.7826, 0.6381], ["O", 0.7345, 0.2166, 0.587], ["Hf", 0.1264, 0.7074, 0.7294], ["O", 0.2125, 0.25, 0.5126], ["Hf", 0.1238, 0.0985, 0.542], ["O", 0.6914, 0.7189, 0.8597], ["O", 0.0552, 0.4905, 0.5077], ["O", 0.9003, 0.2233, 0.654], ["O", 0.9654, 0.5983, 0.858], ["O", 0.8721, 0.8762, 0.9821], ["Hf", 0.222, 0.6782, 0.5562], ["Hf", 0.0775, 0.2425, 0.6729], ["Hf", 0.6346, 0.1037, 0.542], ["O", 0.7262, 0.4207, 0.8525], ["O", 0.6347, 0.275, 0.6769], ["O", 0.5055, 0.1869, 0.5799], ["O", 0.1911, 0.3727, 0.7004], ["O", 0.2204, 0.4945, 0.9509], ["O", 0.2209, 0.8699, 0.7461], ["O", 0.6207, 0.629, 0.9859], ["Hf", 0.4834, 0.2494, 0.7215], ["O", 0.9893, 0.6023, 0.7514], ["O", 0.1313, 0.6068, 0.6675], ["Sc", 0.3403, 0.2178, 0.8376], ["O", 0.3506, 0.0086, 0.8019], ["Hf", 0.8059, 0.6111, 0.7188], ["Hf", 0.8358, 0.024, 0.8863], ["Hf", 0.4649, 0.6271, 0.7352], ["O", 0.9888, 0.0891, 0.9094], ["O", 0.6487, 0.8559, 0.7891], ["O", 0.2892, 0.4071, 0.8343], ["O", 0.0835, 0.38, 0.7835]]}, "structure_after_r2scan": {"lattice_angstrom": [[10.88, 0.0, 0.0], [0.0, 10.88, 0.0], [0.0, 0.0, 29.949]], "sites_fractional": [["Si", 0.9869, 0.9751, 0.4452], ["Si", 0.2726, 0.2866, 0.4619], ["Si", 0.9802, 0.4674, 0.4599], ["Si", 0.267, 0.7666, 0.4478], ["Si", 0.4753, 0.9696, 0.4537], ["Si", 0.7698, 0.2638, 0.4521], ["Si", 0.4893, 0.487, 0.4607], ["Si", 0.7806, 0.7761, 0.4525], ["Si", 0.1274, 0.3756, 0.4122], ["Si", 0.3725, 0.1296, 0.4155], ["Si", 0.126, 0.8681, 0.4025], ["Si", 0.3829, 0.6208, 0.4101], ["Si", 0.6242, 0.3772, 0.4118], ["Si", 0.8775, 0.126, 0.4066], ["Si", 0.6268, 0.8739, 0.4091], ["Si", 0.8821, 0.6213, 0.4128], ["Si", 0.005, 0.2515, 0.3634], ["Si", 0.2523, 0.0063, 0.364], ["Si", 0.9978, 0.7418, 0.3618], ["Si", 0.2507, 0.5012, 0.3646], ["Si", 0.4991, 0.2501, 0.3658], ["Si", 0.7481, 0.0013, 0.3628], ["Si", 0.5027, 0.7483, 0.3633], ["Si", 0.7504, 0.5016, 0.3653], ["Si", 0.125, 0.125, 0.3179], ["Si", 0.375, 0.375, 0.3179], ["Si", 0.125, 0.625, 0.3179], ["Si", 0.375, 0.875, 0.3179], ["Si", 0.625, 0.125, 0.3179], ["Si", 0.875, 0.375, 0.3179], ["Si", 0.625, 0.625, 0.3179], ["Si", 0.875, 0.875, 0.3179], ["Si", 0.0, 0.0, 0.2725], ["Si", 0.25, 0.25, 0.2725], ["Si", 0.0, 0.5, 0.2725], ["Si", 0.25, 0.75, 0.2725], ["Si", 0.5, 0.0, 0.2725], ["Si", 0.75, 0.25, 0.2725], ["Si", 0.5, 0.5, 0.2725], ["Si", 0.75, 0.75, 0.2725], ["Si", 0.125, 0.375, 0.227], ["Si", 0.375, 0.125, 0.227], ["Si", 0.125, 0.875, 0.227], ["Si", 0.375, 0.625, 0.227], ["Si", 0.625, 0.375, 0.227], ["Si", 0.875, 0.125, 0.227], ["Si", 0.625, 0.875, 0.227], ["Si", 0.875, 0.625, 0.227], ["Si", 0.0, 0.25, 0.1816], ["Si", 0.25, 0.0, 0.1816], ["Si", 0.0, 0.75, 0.1816], ["Si", 0.25, 0.5, 0.1816], ["Si", 0.5, 0.25, 0.1816], ["Si", 0.75, 0.0, 0.1816], ["Si", 0.5, 0.75, 0.1816], ["Si", 0.75, 0.5, 0.1816], ["Si", 0.125, 0.125, 0.1362], ["Si", 0.375, 0.375, 0.1362], ["Si", 0.125, 0.625, 0.1362], ["Si", 0.375, 0.875, 0.1362], ["Si", 0.625, 0.125, 0.1362], ["Si", 0.875, 0.375, 0.1362], ["Si", 0.625, 0.625, 0.1362], ["Si", 0.875, 0.875, 0.1362], ["Si", 0.9959, 0.001, 0.0897], ["Si", 0.2478, 0.2503, 0.0931], ["Si", 0.9965, 0.5043, 0.089], ["Si", 0.2467, 0.752, 0.0893], ["Si", 0.501, 0.998, 0.0905], ["Si", 0.7514, 0.2504, 0.0894], ["Si", 0.4981, 0.5029, 0.0916], ["Si", 0.7504, 0.7518, 0.0885], ["Si", 0.1239, 0.3731, 0.0475], ["Si", 0.3726, 0.1254, 0.0486], ["Si", 0.1186, 0.8756, 0.0428], ["Si", 0.3686, 0.6219, 0.045], ["Si", 0.6299, 0.3845, 0.0467], ["Si", 0.8692, 0.1218, 0.0412], ["Si", 0.6188, 0.874, 0.0418], ["Si", 0.8774, 0.6311, 0.0397], ["Si", 0.0205, 0.2337, 0.0022], ["Si", 0.2292, 0.0239, 0.0031], ["Si", 0.9791, 0.779, 0.9917], ["Si", 0.2685, 0.469, 0.0015], ["Si", 0.4806, 0.2741, 0.0095], ["Si", 0.7603, 0.9768, 0.9945], ["Si", 0.509, 0.7254, 0.9995], ["Si", 0.7244, 0.5296, 0.9975], ["O", 0.1118, 0.7637, 0.5965], ["O", 0.6425, 0.6026, 0.7059], ["O", 0.7497, 0.215, 0.9003], ["O", 0.3796, 0.3869, 0.4748], ["O", 0.4697, 0.5332, 0.8929], ["O", 0.7768, 0.5848, 0.7878], ["Hf", 0.5115, 0.9554, 0.8242], ["O", 0.6619, 0.0466, 0.8519], ["O", 0.6339, 0.2622, 0.7645], ["Hf", 0.7993, 0.7602, 0.8145], ["Hf", 0.2965, 0.5102, 0.8921], ["O", 0.5316, 0.0368, 0.749], ["Hf", 0.9673, 0.0282, 0.7065], ["O", 0.5465, 0.5431, 0.5064], ["O", 0.4275, 0.8067, 0.8451], ["O", 0.8816, 0.8835, 0.4661], ["Hf", 0.8825, 0.1013, 0.6026], ["O", 0.8993, 0.8701, 0.8591], ["O", 0.0256, 0.9887, 0.5795], ["O", 0.0076, 0.2229, 0.5665], ["Hf", 0.7915, 0.2717, 0.7184], ["O", 0.8721, 0.7029, 0.6629], ["O", 0.0306, 0.7496, 0.9417], ["Hf", 0.9362, 0.4876, 0.8065], ["O", 0.7101, 0.1907, 0.4942], ["O", 0.4131, 0.4305, 0.7142], ["O", 0.876, 0.9622, 0.6489], ["O", 0.8205, 0.804, 0.7437], ["O", 0.539, 0.2076, 0.9663], ["Hf", 0.2568, 0.4285, 0.7649], ["O", 0.9678, 0.303, 0.9586], ["O", 0.227, 0.5234, 0.585], ["O", 0.7744, 0.4818, 0.9495], ["O", 0.1993, 0.3014, 0.6185], ["O", 0.4555, 0.9962, 0.8932], ["Hf", 0.1535, 0.9315, 0.6309], ["O", 0.989, 0.218, 0.7273], ["O", 0.4009, 0.6241, 0.6613], ["O", 0.4287, 0.3629, 0.6267], ["O", 0.7562, 0.9737, 0.5728], ["O", 0.616, 0.7373, 0.5928], ["Hf", 0.3499, 0.8401, 0.9036], ["O", 0.073, 0.0313, 0.4848], ["Hf", 0.7718, 0.8248, 0.6171], ["Hf", 0.009, 0.2109, 0.7983], ["O", 0.1821, 0.9225, 0.8759], ["O", 0.2557, 0.0498, 0.5853], ["O", 0.3783, 0.7737, 0.5781], ["Hf", 0.2997, 0.4722, 0.6532], ["O", 0.6764, 0.4661, 0.587], ["Sc", 0.3524, 0.183, 0.6186], ["O", 0.1474, 0.1426, 0.8378], ["Hf", 0.6786, 0.6169, 0.5496], ["O", 0.8506, 0.6799, 0.5802], ["Hf", 0.6113, 0.3199, 0.6132], ["Hf", 0.9998, 0.6275, 0.6245], ["O", 0.2335, 0.6817, 0.8853], ["Hf", 0.8567, 0.3605, 0.9112], ["O", 0.8466, 0.3234, 0.7841], ["Hf", 0.599, 0.5543, 0.847], ["O", 0.0429, 0.0324, 0.7704], ["O", 0.0933, 0.1008, 0.6599], ["Hf", 0.0585, 0.7571, 0.8746], ["O", 0.0049, 0.4405, 0.6162], ["Hf", 0.107, 0.3851, 0.5611], ["O", 0.1018, 0.7899, 0.8062], ["Sc", 0.3815, 0.9609, 0.7156], ["O", 0.8698, 0.367, 0.4704], ["Hf", 0.6702, 0.9167, 0.7278], ["Hf", 0.183, 0.959, 0.8054], ["Hf", 0.7059, 0.243, 0.8268], ["O", 0.8633, 0.4365, 0.7016], ["Hf", 0.1658, 0.0961, 0.9095], ["O", 0.2749, 0.6115, 0.7498], ["O", 0.6391, 0.8782, 0.6613], ["O", 0.364, 0.8725, 0.4643], ["O", 0.2654, 0.975, 0.9524], ["O", 0.7113, 0.0127, 0.9429], ["O", 0.5247, 0.2365, 0.8552], ["O", 0.788, 0.0678, 0.7265], ["O", 0.2081, 0.7102, 0.4935], ["O", 0.8656, 0.1324, 0.8301], ["O", 0.1319, 0.1357, 0.9831], ["O", 0.3929, 0.14, 0.6822], ["Hf", 0.5709, 0.1304, 0.9102], ["O", 0.4884, 0.8061, 0.7201], ["O", 0.3462, 0.2649, 0.7699], ["O", 0.9705, 0.3679, 0.8593], ["O", 0.0749, 0.8731, 0.691], ["O", 0.3243, 0.901, 0.6548], ["O", 0.5077, 0.5588, 0.7909], ["O", 0.287, 0.2278, 0.9026], ["O", 0.5276, 0.0031, 0.5028], ["O", 0.3808, 0.3732, 0.9911], ["O", 0.4405, 0.7717, 0.9542], ["O", 0.7306, 0.7174, 0.4979], ["Sc", 0.4703, 0.7823, 0.6364], ["O", 0.7405, 0.2096, 0.5848], ["Hf", 0.1325, 0.7246, 0.7348], ["O", 0.2077, 0.2625, 0.5138], ["Hf", 0.1269, 0.0973, 0.5408], ["O", 0.685, 0.7045, 0.8604], ["O", 0.0415, 0.4851, 0.5107], ["O", 0.8798, 0.2136, 0.6568], ["O", 0.9496, 0.6279, 0.8504], ["O", 0.8691, 0.8792, 0.9814], ["Hf", 0.2419, 0.6907, 0.557], ["Hf", 0.0525, 0.2962, 0.665], ["Hf", 0.6375, 0.0933, 0.5423], ["O", 0.7223, 0.4153, 0.8545], ["O", 0.6336, 0.2847, 0.6788], ["O", 0.5099, 0.1765, 0.5814], ["O", 0.1822, 0.389, 0.6996], ["O", 0.2183, 0.4996, 0.9518], ["O", 0.2512, 0.8802, 0.7499], ["O", 0.617, 0.629, 0.985], ["Hf", 0.4837, 0.2515, 0.7246], ["O", 0.9959, 0.6111, 0.7555], ["O", 0.127, 0.6257, 0.673], ["Sc", 0.3381, 0.2281, 0.8386], ["O", 0.3521, 0.043, 0.8106], ["Hf", 0.8177, 0.6117, 0.7189], ["Hf", 0.8359, 0.0274, 0.8864], ["Hf", 0.4752, 0.6202, 0.7293], ["O", 0.9854, 0.0861, 0.9122], ["O", 0.6489, 0.8592, 0.7934], ["O", 0.2838, 0.4186, 0.8343], ["O", 0.0853, 0.3838, 0.7837]]}, "definitions": "The barrier for holes is the channel's valence edge less the insulator's, and that for electrons is the insulator's conduction edge less the channel's. By our own rule, the glass's valence edge passes over one filled level for every 20 anions, which in oxides usually puts it 0.2 to 0.7 eV under the highest, and with nitrogen can put it further. Its conduction edge passes over up to as many empty levels that are spread over fewer than ten atoms.", "run_times": ["r²SCAN and HSE06 on the channel's crystal in our DFT code (8 atoms): 26 s on 16 vCPUs (Intel Xeon).", "melt, quench and vibrations of the glass with PET-MAD, 6 runs (106 atoms): 2,211 to 2,326 s each on 4 vCPUs (AMD EPYC).", "r²SCAN relaxation of the glass in our DFT code, 6 runs (106 atoms): 157 to 809 s each on 16 vCPUs (AMD EPYC, Intel Xeon).", "levels of the glass in our DFT code, once with HSE06 and twice with dielectric-dependent PBE0, 6 runs (106 atoms): 526 to 819 s each on 16 vCPUs (AMD EPYC, Intel Xeon).", "melt and quench of the insulator on the channel with PET-MAD, 4 runs (216 atoms): 538 to 794 s each on 16 vCPUs (AMD EPYC, Intel Xeon).", "r²SCAN dynamics of the stack in our DFT code, 156 runs (216 atoms): 616 to 4,012 s each on 16 vCPUs (AMD EPYC, Intel Xeon).", "r²SCAN relaxation of the stack in our DFT code, 8 runs (216 atoms): 169 to 256 s each on 16 vCPUs (AMD EPYC, Intel Xeon)."]}